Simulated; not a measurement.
{"formula": "Pd3Cu2B", "space_group": "Cmmm", "property": "relaxed structure and formation energy", "method": {"name": "r²SCAN", "program": "dft", "known_error": "On alloys and other crystals with few anions or none in our tests, it missed measured formation enthalpies by 0.05 eV per atom and volumes by 1.5% on average. Its competing phases and elements may have used any of our builds. Put on one zero, their energies agreed within 0.13 meV per atom in nine of ten, but about one magnetic run in fifty ended in another state."}, "notes": ["A learned potential took the relaxation's first steps, and DFT finished it. No distortion of lower symmetry was looked for, except any that an order of spins or orbitals brings, so the crystal may be unstable against one.", "The hull is built from a list of measured and predicted phases of these elements, in the same method. Most of those were relaxed by a learned potential and then loosely by DFT, which in a few left the potential's cell as it was.", "In our tests the cohesive energies of 22 transition metals missed by 0.4 eV per atom on average, and a compound carries its elements' errors in proportion.", "The states at the Fermi level are averaged over about 0.1 eV.", "A label such as Pd1 counts that element's sites, in the structure's order.", "The formation energy is relative to fcc Pd (ferromagnetic in r²SCAN, unlike the real metal; the moments lower that metal by about 10 meV per Pd atom), fcc Cu and α-rhombohedral B.", "Our list of phases has no other structure of this formula, so none was compared."], "values": {"formation_energy_eV_per_atom": -0.106, "energy_above_hull_meV_per_atom": 100, "cohesive_energy_eV_per_atom": 4.49, "band_gap_eV": 0.0, "states_at_fermi_level_per_eV_per_atom": 0.32, "unenhanced_sommerfeld_coefficient_mJ_per_K2_per_mol_of_atoms": 0.77, "density_g_per_cm3": 9.94, "volume_Å3_per_atom": 12.73, "magnetic_order": "none", "dimensions_of_bonding": 3, "is_polar": false, "nearest_neighbours_Å": {"Pd–B": 2.11, "Cu–Cu": 2.48}, "neighbours": {"Pd1": "2 B at 2.11 Å (180° apart), 2 Cu at 2.61 Å and 10 Pd (2 at 2.78 and 8 at 2.99 Å)", "Pd2": "2 B at 2.12 Å (82° apart), 6 Cu (2 at 2.70 and 4 at 2.72 Å) and 6 Pd (2 at 2.78 and 4 at 2.99 Å)", "Cu": "4 Cu (2 at 2.48 and 2 at 2.78 Å) and 7 Pd (1 at 2.61, 2 at 2.70 and 4 at 2.72 Å)", "B": "6 Pd (2 at 2.11 and 4 at 2.12 Å) [BPd₆ octahedron, angles 82 to 98°]"}, "lowest_mixture_of_other_formulas": [{"formula": "Pd3Cu3B", "space_group": "Fd-3m", "share_of_atoms": 0.778, "formation_energy_eV_per_atom": -0.189}, {"formula": "Pd3B", "space_group": "Pnma", "share_of_atoms": 0.222, "formation_energy_eV_per_atom": -0.266, "structure_is_from": "the Materials Project"}], "energy_above_that_mixture_meV_per_atom": 100}, "structure": {"cell": {"a": 4.215, "b": 13.045, "c": 2.778}, "sites": [["Pd", "2a", 0, 0, 0], ["Pd", "4j", 0, 0.3773, 0.5], ["Cu", "4i", 0, 0.2, 0], ["B", "2b", 0.5, 0, 0]], "relaxed_in": "r²SCAN", "before_relaxation": {"source": "a calculated one from the Alexandria database", "space_group": "Cmmm", "cell": {"a": 4.258, "b": 13.235, "c": 2.798}, "sites": [["Pd", "2a", 0, 0, 0], ["Pd", "4j", 0, 0.3781, 0.5], ["Cu", "4i", 0, 0.1999, 0], ["B", "2b", 0.5, 0, 0]]}}, "notes_on_the_results": {"notes": ["No lower state came from starting with parallel spins."]}, "run_times": {"relaxation_and_ground_state": ["The learned potential PET-MAD, first guess at the structure, which DFT may not use (6 atoms): 10 s on 4 vCPUs (AMD EPYC).", "r²SCAN single point, 5 runs (6 atoms): from 10 s (432 k-points, light settings) to 29 s (432 k-points, spin-polarised, light settings) on 4 vCPUs (Intel Xeon), summing to 97 s.", "r²SCAN relaxation (6 atoms, 480 k-points, 5 steps): 26 s on 4 vCPUs (Intel Xeon).", "r²SCAN single point with band energies (6 atoms, 560 k-points, bands at 472 k-points): 15 s on 16 vCPUs (Intel Xeon).", "Together these used 13 vCPU-minutes."]}}